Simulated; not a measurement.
{"formula": "HfGeTe", "space_group": "P4/nmm", "property": "electron–phonon coupling and superconductivity", "method": {"name": "Harmonic phonons and their coupling to the electrons by linear response in r²SCAN, without spin–orbit coupling, and then the isotropic Eliashberg equations, with an assumed μ* of 0.13, the conventional value (arXiv:cond-mat/9604124), which we take at the phonons' root mean square energy", "program": "dft", "known_error": "In our tests on 39 superconductors it gave 0.3 to 5.5 times the measured transition temperature, and typically 1.3 times, on 20 its λ was typically 1.5 times the value inferred from experiment, and a few metals that hardly superconduct, or don't, got transitions of up to 12 K."}, "notes": ["The mesh of phonons stands for a supercell 11 Å wide. The electrons' smearing of 0.4 eV, with which the phonons were calculated, can hide a weak charge-density wave. For the sums over the Fermi surface, the phonons and their coupling were interpolated onto a much denser mesh.", "A transition temperature of zero means that none was found down to 0.1 K."], "caution": "Some of these results are doubtful; see the notes after them.", "structure": {"origin_choice": 2, "cell": {"a": 3.721, "c": 9.908}, "sites": [["Hf", "2c", 0.25, 0.25, 0.214], ["Ge", "2a", 0.75, 0.25, 0], ["Te", "2c", 0.25, 0.25, 0.6526]], "relaxed_in": "r²SCAN+rVV10", "starting_structure": "a calculated one from the Materials Project"}, "values": {"electron_phonon_coupling_lambda": 0.18, "lambda_by_the_element_that_moves": {"Hf": 0.05, "Ge": 0.09, "Te": 0.04}, "three_lowest_branches_share_of_lambda_percent": 14, "most_strongly_coupled_share_of_the_zone_that_gives_half_of_lambda_percent": 34, "superconducting_temperature_K": 0.0, "superconducting_temperature_at_other_mu_star_K": {"0.10": 0, "0.16": 0}, "superconducting_temperature_anisotropic_K": 0.0, "sommerfeld_coefficient_with_phonon_enhancement_mJ_per_K2_per_mol_of_formula_units": 1.7, "states_of_both_spins_at_fermi_level_per_eV_per_atom": 0.2, "plasma_energy_eV": 3.7, "root_mean_square_fermi_speed_1e6_m_per_s": 0.79, "coupling_weighted_logarithmic_mean_phonon_energy_meV": 17, "coupling_weighted_root_mean_square_phonon_energy_meV": 20, "lambda_times_mean_square_phonon_energy_meV2": 72, "phonon_energy_below_which_half_of_lambda_lies_meV": 18, "highest_phonon_energy_meV": 28}, "ground_state": {"method": "r²SCAN+rVV10", "program": "dft", "energy_above_hull_meV_per_atom": 0, "magnetic_order": "none"}, "notes_on_the_results": {"notes": ["The values aren't for the structure given, but for the one to which it relaxes again in r²SCAN without dispersion forces, where its volume is 3.8% larger and its cell's proportions change by 3%.", "With an eighth of the points on the mesh for the Fermi surface, λ comes out 2% lower. The full mesh's density of states is within 3% of the converged one. The phonons' own mesh wasn't refined. At q = (0.5, 0, 0), q = (0.5, 0, 0.5), q = (0.5, 0.5, 0) and q = (0.5, 0.5, 0.5) in the reciprocal axes of the cell that is given, where a distortion would double the primitive cell, the phonons are merely interpolated, so an instability there could be missed."]}, "run_times": {"this_property": ["r²SCAN single point (6 atoms, 72 k-points): 7 s on 4 vCPUs (Intel Xeon).", "r²SCAN relaxation (6 atoms, 294 k-points, 7 steps): 26 s on 4 vCPUs (Intel Xeon).", "r²SCAN relaxation (6 atoms, 600 k-points, 6 steps): 13 s on 16 vCPUs (Intel Xeon).", "r²SCAN DFPT electron–phonon coupling with its ground state, Boltzmann resistivity and Eliashberg equations (6 atoms, 486 k-points, 18-point q-mesh, 9,216-point fine k- and q-mesh): 13 min on 60 vCPUs (Intel Xeon).", "Together these used 13 vCPU-hours."]}}